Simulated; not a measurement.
{"material": "amorphous Al₃₁Si₁₆Te₅₃ oxide", "family": "optical oxide films and glasses", "design": {"base": "Te", "second": "Al", "second_percent": 31, "third": "Si", "third_percent": 16, "fourth": null, "fourth_percent": 0}, "nominal_atomic_percent": {"Al": 10.9, "O": 64.85, "Si": 5.62, "Te": 18.63}, "method": "One cell of this glass, which learned potentials quenched from the melt and DFT then relaxed. One cell's values scatter about the glass's. Springs kept the hot anions from pairing. So fast a quench leaves more disorder than a real glass has, and the composition may really crystallise or unmix. VASP then calculated the cells in r²SCAN+rVV10 at one k-point, without spin. A cell counts as relaxed if no force is over 0.15 eV/Å. A learned potential proposes how the ions follow a strain or a field, and directions in which it slides are pinned. That can leave one cell's modulus a fifth too high. The moduli are Voigt's averages, an upper bound. Neighbours are counted within 1.32 times the cation's usual distance to its three nearest anions, and their means are over the cations. The mean bond length averages each kind of bond's median. The formation energy is from the elements' crystals and molecules, whose runs had their own cutoff and k-meshes, with no correction. The electrons' responses are plain r²SCAN's. The spectrum is of independent electrons on a finer mesh, with the empty bands raised by HSE06's shift. Tauc's line is fitted where α is 30,000 to 200,000 per cm, and no gap is given where it ends well below the cells' lowest transitions. The index is at 633 nm, from ε∞ in a finite field, with that spectrum's dispersion.", "check_against_measurements": {"summary": "Against measurements on dense films and bulk glasses of oxides and oxynitrides, this method's mean error, and its root-mean-square error in a change, were: density 1% low and 5% (45 cases); Young's modulus 18% low and 21% (29 cases); index 1% high and 3% (34 cases); dielectric constant κ 3% low and 37% (76 cases); Tauc gap 13% low and 23% (31 cases, and 1 with no value). Over amorphous materials of all sorts, they were 1% high and 2% for 50 bond lengths, and 1% high and 13% for 53 coordination numbers. No formation energy or thermal conductivity was compared.", "properties": {"density": {"bar": "met", "least_change_taken_as_resolved": "12%"}, "Young's modulus": {"bar": "missed, with an error in a change of 21% (23% among films), against a bar of 11% and 64% for predicting no change", "least_change_taken_as_resolved": "26%"}, "refractive index": {"bar": "missed, with an error in a change of 4.1% among films, against a bar of 3.5% and 19% for predicting no change", "least_change_taken_as_resolved": "7%"}, "dielectric constant κ": {"bar": "missed, with an error in a change of 37% (45% among films), against a bar of 15% and 90% for predicting no change", "least_change_taken_as_resolved": "57%"}, "Tauc gap": {"bar": "missed, with an error in a change of 23%, against a bar of 9% and 39% for predicting no change", "least_change_taken_as_resolved": "26%"}, "mean bond length": {"bar": "missed, with an error in a change of 2.7% among films, against a bar of 2% and 22% for predicting no change", "least_change_taken_as_resolved": "4%"}, "mean coordination number": {"bar": "missed, with an error in a change of 13% (15% among films), against a bar of 10% and 69% for predicting no change", "least_change_taken_as_resolved": "17%"}}}, "atoms_in_the_cell": {"Al": 10, "O": 65, "Si": 6, "Te": 19}, "density_g_per_cm3": 4.412, "youngs_modulus_gpa": 58.922, "mean_coordination": 4.086, "mean_bond_length_angstrom": 1.832, "formation_energy_ev_per_atom": -1.938, "bulk_modulus_gpa": 33.48, "shear_modulus_gpa": 24.415, "failures": [], "structure_from_the_learned_potential": {"cubic_cell_side_angstrom": 11.293, "positions_angstrom": {"Al": [[2.539, 3.33, 3.536], [10.005, 4.868, 3.404], [0.087, 7.637, 2.538], [3.26, 8.412, 8.705], [6.694, 8.298, 3.461], [2.199, 5.093, 5.88], [7.157, 8.244, 9.669], [9.171, 1.95, 2.538], [5.932, 0.334, 1.108], [0.087, 2.733, 4.749]], "O": [[10.31, 9.036, 3.247], [3.87, 2.244, 3.215], [5.773, 0.398, 2.95], [1.159, 6.686, 1.464], [10.199, 9.036, 8.209], [9.871, 7.332, 1.456], [5.406, 5.536, 7.341], [7.794, 5.313, 0.453], [4.769, 10.607, 0.429], [0.555, 3.653, 8.407], [7.289, 7.137, 8.366], [4.17, 8.103, 1.209], [9.377, 2.596, 7.858], [1.308, 4.733, 10.967], [7.794, 5.343, 6.496], [5.186, 9.203, 3.488], [7.609, 2.354, 3.157], [7.431, 9.8, 8.907], [5.492, 6.699, 3.076], [4.46, 0.915, 7.072], [1.494, 3.757, 4.986], [3.634, 6.719, 8.871], [8.546, 7.987, 10.706], [11.109, 6.345, 3.886], [3.346, 9.097, 5.17], [9.551, 7.072, 6.01], [10.201, 3.082, 3.475], [11.043, 1.385, 5.865], [9.371, 10.559, 5.378], [2.319, 0.125, 5.564], [1.281, 1.812, 3.579], [0.985, 10.994, 1.559], [1.95, 0.973, 8.479], [4.535, 4.186, 9.415], [3.61, 4.75, 4.49], [3.169, 9.187, 10.26], [10.116, 11.07, 11.112], [1.563, 8.508, 8.158], [0.407, 1.998, 10.832], [0.559, 5.809, 6.693], [5.776, 3.003, 4.881], [7.288, 4.566, 8.962], [1.78, 4.177, 2.249], [3.11, 10.849, 3.073], [2.201, 6.784, 5.257], [3.554, 5.518, 0.981], [3.004, 4.615, 7.329], [10.273, 3.911, 5.76], [5.69, 4.291, 2.666], [4.439, 9.384, 7.772], [5.667, 8.373, 10.492], [1.423, 8.545, 3.366], [0.311, 9.037, 10.809], [9.051, 2.218, 0.783], [9.671, 0.344, 3.034], [6.633, 10.74, 6.666], [7.169, 7.526, 4.983], [7.839, 9.695, 3.392], [7.508, 11.222, 0.39], [5.703, 2.095, 1.093], [8.512, 5.505, 3.995], [9.102, 0.09, 7.727], [6.675, 2.098, 9.865], [7.141, 7.949, 1.721], [10.239, 4.79, 1.669]], "Si": [[4.081, 5.311, 8.279], [9.309, 10.233, 3.763], [6.936, 5.686, 7.831], [1.909, 5.306, 1.138], [4.432, 9.136, 11.232], [8.254, 6.394, 5.297]], "Te": [[8.678, 8.888, 1.119], [5.746, 2.36, 2.996], [9.557, 5.71, 0.222], [0.741, 11.057, 11.005], [1.61, 3.091, 9.925], [10.202, 4.33, 7.579], [0.086, 8.015, 9.222], [8.378, 9.655, 7.165], [5.517, 4.914, 4.504], [3.098, 7.786, 3.818], [9.196, 1.353, 6.286], [0.142, 7.328, 5.598], [5.211, 6.476, 1.177], [2.629, 1.513, 6.851], [8.669, 1.068, 10.655], [4.463, 10.647, 4.461], [5.45, 10.919, 8.177], [6.206, 3.797, 10.412], [1.29, 11.198, 3.614]]}}, "structure_relaxed_by_dft": {"cubic_cell_side_angstrom": 11.367, "positions_angstrom": {"Al": [[2.632, 3.33, 3.595], [10.004, 4.821, 3.677], [0.042, 7.69, 2.529], [3.115, 8.374, 8.865], [6.727, 8.465, 3.517], [2.274, 5.103, 5.851], [7.192, 8.392, 9.705], [9.238, 1.967, 2.4], [5.942, 0.388, 1.089], [0.124, 2.774, 4.62]], "O": [[10.315, 9.106, 3.109], [3.956, 2.291, 3.159], [5.83, 0.48, 2.93], [1.121, 6.745, 1.439], [10.216, 9.263, 8.124], [9.904, 7.371, 1.418], [5.413, 5.615, 7.439], [7.881, 5.264, 0.531], [4.746, 10.769, 0.396], [2.201, 2.477, 9.246], [7.267, 7.32, 8.368], [4.325, 8.269, 1.26], [9.292, 2.71, 7.441], [1.597, 4.625, 11.177], [7.758, 5.517, 6.513], [5.209, 9.352, 3.635], [7.675, 2.433, 3.015], [7.63, 9.938, 9.001], [5.52, 6.807, 3.15], [4.117, 0.809, 7.302], [1.608, 3.667, 5.037], [3.647, 6.722, 9.045], [8.513, 7.982, 10.782], [11.146, 6.45, 3.91], [3.249, 9.289, 5.181], [9.64, 7.188, 6.018], [10.264, 3.018, 3.361], [11.063, 1.428, 5.706], [9.489, 10.61, 5.294], [2.387, 0.385, 5.342], [1.306, 1.864, 3.396], [0.983, 10.824, 1.565], [1.509, 11.199, 8.124], [4.579, 4.216, 9.494], [3.709, 4.735, 4.535], [3.134, 9.201, 10.406], [10.185, 11.317, 11.208], [1.417, 8.295, 8.332], [0.793, 1.87, 0.172], [0.642, 5.829, 6.571], [5.895, 3.019, 4.817], [7.32, 4.786, 9.085], [1.897, 4.316, 2.387], [3.122, 10.921, 3.038], [2.292, 6.823, 5.192], [3.626, 5.725, 1.139], [3.018, 4.717, 7.349], [10.403, 4.119, 5.406], [5.737, 4.361, 2.678], [4.244, 9.335, 7.854], [5.715, 8.584, 10.539], [1.368, 8.587, 3.406], [0.087, 9.12, 10.802], [9.078, 2.312, 0.642], [9.691, 0.354, 2.91], [6.403, 10.703, 6.749], [7.251, 7.704, 5.01], [7.875, 9.828, 3.315], [7.517, 0.021, 0.352], [5.71, 2.161, 1.052], [8.496, 5.623, 4.031], [9.009, 0.203, 7.584], [6.824, 2.258, 9.919], [7.194, 8.008, 1.779], [10.298, 4.9, 1.896]], "Si": [[4.074, 5.341, 8.357], [9.365, 10.332, 3.685], [6.957, 5.832, 7.875], [1.998, 5.421, 1.241], [4.452, 9.265, 11.307], [8.291, 6.53, 5.344]], "Te": [[8.729, 8.9, 1.089], [5.824, 2.416, 2.94], [9.654, 5.626, 0.356], [0.72, 11.192, 11.127], [2.359, 2.83, 11.024], [10.639, 4.228, 7.381], [11.177, 8.104, 9.262], [8.411, 9.776, 7.244], [5.595, 4.938, 4.521], [3.08, 7.951, 3.844], [9.194, 1.372, 6.069], [0.141, 7.38, 5.588], [5.304, 6.625, 1.261], [2.163, 1.228, 7.209], [8.656, 1.106, 10.649], [4.389, 10.818, 4.515], [5.22, 10.894, 8.207], [6.272, 3.939, 10.461], [1.316, 11.346, 3.604]]}}, "run_times": ["melt and quench on the learned potential PET-MAD-S 1.6 (with VASP's single points, to correct its pressure), 6 runs (97 to 102 atoms): 10,353 to 11,316 s each on 4 vCPUs (AMD EPYC).", "r²SCAN+rVV10 relaxation in VASP, 6 runs (97 to 102 atoms): 433 to 1,864 s each on 16 vCPUs (AMD EPYC, Intel Xeon).", "r²SCAN response to a field in VASP, 4 runs (97 to 102 atoms): 1,085 to 2,059 s each on 16 vCPUs (AMD EPYC).", "r²SCAN+rVV10 force constants in VASP, 4 runs (97 to 102 atoms): 503 to 1,031 s each on 16 vCPUs (AMD EPYC).", "r²SCAN+rVV10 elastic constants in VASP, 6 runs (97 to 102 atoms): 626 to 1,027 s each on 16 vCPUs (AMD EPYC, Intel Xeon).", "HSE06 levels in VASP, 4 runs (97 to 102 atoms): 145 to 281 s each on 16 vCPUs (AMD EPYC).", "r²SCAN optical spectrum in VASP, 4 runs (97 to 102 atoms): 480 to 773 s each on 16 vCPUs (AMD EPYC)."]}